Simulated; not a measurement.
{"series": "surface segregation, as the crystal changes (dopant: C; face: (110); cover: Cl)", "what_changes": "the crystal", "about": "These values are gathered from the members' own records, and the series may have further members that aren't given here. A pair of members is compared in the methods that have both. The methods disagree on it if two put it in opposite orders, each by more than any stated margin, and it's otherwise too close to tell if one is within that margin. Signs are counted likewise. A percentage is null where the mean size is within the margin. Agreement between methods doesn't show that they're right.", "quantities": [{"quantity": "the segregation energy from a deep layer to the lowest site in the outermost layer of the atoms that it replaces, with any cover left in place, in eV", "methods_and_checks": ["Plane-wave PAW DFT on slabs in the DFT code, with no zero-point terms. The structures were relaxed with r²SCAN+rVV10, and any other method is a single point on those. This sort of step missed our check against measurements. Against 6 measured segregation enthalpies on Si(001) and Ge(001), r²SCAN+rVV10 was off by 0.29 eV on average (53% of their mean size), and too low in 4. On the same structures the error was 0.30 eV (53%) in HSE06-D3(BJ), 0.26 eV (47%) in rev-vdW-DF2, 0.28 eV (51%) in RPBE. Of 9 differences over 0.3 eV between those cases, r²SCAN+rVV10 had the right sign in 8, and was off by 0.39 eV (72%) on average. The references are all one laboratory's, from growth that may not have reached equilibrium, and no compound was checked. RPBE has no dispersion term, so can put a state that dispersion binds, as it does a large adsorbed molecule, far too high. The methods' agreement is therefore also counted without it. "], "members": [{"member": "Ge", "r²SCAN+rVV10": -0.63, "HSE06-D3(BJ)": -0.75, "rev-vdW-DF2": -0.54, "RPBE": -0.63, "ωB97M-V": -0.71}, {"member": "Si", "r²SCAN+rVV10": -0.14, "HSE06-D3(BJ)": -0.21, "rev-vdW-DF2": -0.13, "RPBE": -0.21, "ωB97M-V": -0.11}], "agreement": {"margin": 0.03, "all methods but RPBE": {"on_each_member's_sign": {"agree": 2, "disagree": 0}, "on_each_pair's_order": {"agree": 1, "disagree": 0}}, "all methods": {"on_each_member's_sign": {"agree": 2, "disagree": 0}, "on_each_pair's_order": {"agree": 1, "disagree": 0}}, "HSE06-D3(BJ) against r²SCAN+rVV10": {"on_each_member's_sign": {"agree": 2, "disagree": 0}, "on_each_pair's_order": {"agree": 1, "disagree": 0}, "mean_difference": -0.095, "mean_absolute_difference_as_percent_of_the_mean_size": 24.7, "mean_absolute_difference_in_changes_between_members_as_percent_of_their_mean_size": 10.2}, "rev-vdW-DF2 against r²SCAN+rVV10": {"on_each_member's_sign": {"agree": 2, "disagree": 0}, "on_each_pair's_order": {"agree": 1, "disagree": 0}, "mean_difference": 0.05, "mean_absolute_difference_as_percent_of_the_mean_size": 13.0, "mean_absolute_difference_in_changes_between_members_as_percent_of_their_mean_size": 16.3}, "ωB97M-V against r²SCAN+rVV10": {"on_each_member's_sign": {"agree": 2, "disagree": 0}, "on_each_pair's_order": {"agree": 1, "disagree": 0}, "mean_difference": -0.025, "mean_absolute_difference_as_percent_of_the_mean_size": 14.3, "mean_absolute_difference_in_changes_between_members_as_percent_of_their_mean_size": 22.4}, "RPBE against r²SCAN+rVV10": {"on_each_member's_sign": {"agree": 2, "disagree": 0}, "on_each_pair's_order": {"agree": 1, "disagree": 0}, "mean_difference": -0.035, "mean_absolute_difference_as_percent_of_the_mean_size": 9.1, "mean_absolute_difference_in_changes_between_members_as_percent_of_their_mean_size": 14.3}}}, {"quantity": "the segregation energy from a deep layer to the lowest site in the second outermost layer of the atoms that it replaces, with any cover left in place, in eV", "methods_and_checks": ["Plane-wave PAW DFT on slabs in the DFT code, with no zero-point terms. The structures were relaxed with r²SCAN+rVV10, and any other method is a single point on those. This sort of step missed our check against measurements. Against 6 measured segregation enthalpies on Si(001) and Ge(001), r²SCAN+rVV10 was off by 0.29 eV on average (53% of their mean size), and too low in 4. On the same structures the error was 0.30 eV (53%) in HSE06-D3(BJ), 0.26 eV (47%) in rev-vdW-DF2, 0.28 eV (51%) in RPBE. Of 9 differences over 0.3 eV between those cases, r²SCAN+rVV10 had the right sign in 8, and was off by 0.39 eV (72%) on average. The references are all one laboratory's, from growth that may not have reached equilibrium, and no compound was checked. RPBE has no dispersion term, so can put a state that dispersion binds, as it does a large adsorbed molecule, far too high. The methods' agreement is therefore also counted without it. "], "members": [{"member": "Ge", "r²SCAN+rVV10": -0.68, "HSE06-D3(BJ)": -0.74, "rev-vdW-DF2": -0.6, "RPBE": -0.61, "ωB97M-V": -0.76}, {"member": "Si", "r²SCAN+rVV10": -0.74, "HSE06-D3(BJ)": -0.78, "rev-vdW-DF2": -0.69, "RPBE": -0.67, "ωB97M-V": -0.8}], "agreement": {"margin": 0.03, "all methods but RPBE": {"on_each_member's_sign": {"agree": 2, "disagree": 0}, "on_each_pair's_order": {"agree": 1, "disagree": 0}}, "all methods": {"on_each_member's_sign": {"agree": 2, "disagree": 0}, "on_each_pair's_order": {"agree": 1, "disagree": 0}}, "HSE06-D3(BJ) against r²SCAN+rVV10": {"on_each_member's_sign": {"agree": 2, "disagree": 0}, "on_each_pair's_order": {"agree": 1, "disagree": 0}, "mean_difference": -0.05, "mean_absolute_difference_as_percent_of_the_mean_size": 7.0, "mean_absolute_difference_in_changes_between_members_as_percent_of_their_mean_size": 33.3}, "rev-vdW-DF2 against r²SCAN+rVV10": {"on_each_member's_sign": {"agree": 2, "disagree": 0}, "on_each_pair's_order": {"agree": 1, "disagree": 0}, "mean_difference": 0.065, "mean_absolute_difference_as_percent_of_the_mean_size": 9.2, "mean_absolute_difference_in_changes_between_members_as_percent_of_their_mean_size": 50.0}, "ωB97M-V against r²SCAN+rVV10": {"on_each_member's_sign": {"agree": 2, "disagree": 0}, "on_each_pair's_order": {"agree": 1, "disagree": 0}, "mean_difference": -0.07, "mean_absolute_difference_as_percent_of_the_mean_size": 9.9, "mean_absolute_difference_in_changes_between_members_as_percent_of_their_mean_size": 33.3}, "RPBE against r²SCAN+rVV10": {"on_each_member's_sign": {"agree": 2, "disagree": 0}, "on_each_pair's_order": {"agree": 1, "disagree": 0}, "mean_difference": 0.07, "mean_absolute_difference_as_percent_of_the_mean_size": 9.9, "mean_absolute_difference_in_changes_between_members_as_percent_of_their_mean_size": 0.0}}}]}